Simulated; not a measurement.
{"formula": "Bi2ZnCrO6", "space_group": "Cm", "property": "effective masses", "method": {"name": "r²SCAN+U without spin–orbit coupling or phonons, as the bare bands' conductivity masses, averaged over each edge's carriers at 300 K", "program": "The DFT code and BoltzTraP2 26.3.1"}, "notes": ["A carrier's mass is the harmonic mean over directions.", "The distance to the next band is the least at one k-point, among the states within 0.1 eV of the edge.", "Spin–orbit coupling on its heavy atoms can change the masses markedly.", "The moments are held in their order, which a real crystal may have lost at 300 K. Another order, even of nearly the same energy, can halve or double a heavy mass.", "Values are capped at 50 mₑ. A heavier mass is only rough, and the interpolation's noise can make it far too light.", "These masses can depend strongly on the U, and with the same U two codes differed by a quarter in one of our tests. Real carriers in such a crystal may hop as small polarons, which are left out.", "The remaining notes are on the crystal's structure and ground state.", "In our tests on oxides, the gap in r²SCAN with a U missed measured ones by 0.5 eV on average, and was about as often too wide as too narrow.", "r²SCAN+U can choose the wrong magnetic order, or give one to a crystal that really has none."], "caution": "Some of these results are doubtful; see the notes after them.", "values": {"electron_mass_mₑ": 7.4, "electron_masses_by_direction_mₑ": {"along b": 4.2, "at 4° from the normal to the ab plane": 6.6, "at 4° from a": "over 50"}, "electron_density_of_states_mass_mₑ": 8.3, "effective_density_of_conduction_states_at_300_K_per_cm3": 6e+20, "distance_to_the_next_conduction_band_of_its_spin_eV": 1.25, "hole_mass_mₑ": 6.2, "hole_masses_by_direction_mₑ": {"at 13° from a": 3.8, "along b": 6.1, "at 13° from the normal to the ab plane": 19}, "hole_density_of_states_mass_mₑ": 7.4, "effective_density_of_valence_states_at_300_K_per_cm3": 5e+20, "distance_to_the_next_valence_band_of_its_spin_eV": 0.39}, "structure": {"cell": {"a": 7.491, "b": 7.745, "c": 5.676, "beta": 128.7}, "sites": [["Bi", "4b", 0, 0.2286, 0], ["Zn", "2a", 0.4852, 0, 0.4655], ["Cr", "2a", 0.9248, 0, 0.3808], ["O", "2a", 0.0972, 0, 0.7745], ["O", "2a", 0.1541, 0, 0.321], ["O", "2a", 0.638, 0, 0.2645], ["O", "2a", 0.7406, 0, 0.8858], ["O", "4b", 0.3993, 0.2484, 0.307]], "relaxed_in": "r²SCAN+U (U = 1 eV on Cr)", "starting_structure": "a calculated one from the Alexandria database"}, "ground_state": {"method": "r²SCAN+U", "program": "dft", "energy_above_hull_meV_per_atom": 88, "magnetic_order": "antiferromagnetic"}, "notes_on_the_results": {"notes": ["Electrons: 4.20 mₑ along b, 6.58 at 4° from the normal to the ab plane and 58 at 4° from a, with a harmonic mean of 7.37. Their density-of-states mass, with all bands and valleys, is 8.27 mₑ. At the edge's own wavevector, the next band of its spin lies 1.48 eV higher. Among the states within 0.1 eV of the edge, that vertical distance falls to about 1.25 eV.", "The gap of these bands, 1.01 eV, is well under HSE06's, 2.34, but HSE06 can overstate the gaps of such compounds, so either may be the nearer.", "The magnetic cell is twice as large as the crystal's primitive cell. That folds the bands, so the next band can be the same one, brought from another wavevector."], "on_the_method": {"known_error": "We have no test on magnets or on bands as narrow as its electrons' and holes', whose masses depend strongly on the functional and the U, and whose real carriers often hop as small polarons."}}, "run_times": {"this_property": ["r²SCAN+U single point with band energies, 5 runs (20 atoms, 150 k-points, spin-polarised): from 22 s (bands at 5 k-points) to 1.7 min (bands at 320 k-points) on 16 vCPUs (AMD EPYC), summing to 5.8 min.", "BoltzTraP2, band interpolation and Boltzmann transport (20 atoms, 6 bands, 321 irreducible k-points): 5 s on 4 vCPUs (Intel Xeon).", "Together these used 94 vCPU-minutes."]}}